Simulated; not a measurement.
{"formula": "YMgRh4", "space_group": "F-43m", "property": "Bader charges", "method": {"name": "r²SCAN, with Bader's analysis of the density", "program": "our DFT code", "known_error": "In our tests on over 100 crystals, our DFT code's and VASP's mean charges of an element differed by 0.01 e in the median, and by about 0.3 e at most, in perchlorates, where our DFT code's match a calculation with all the electrons."}, "notes": ["A Bader charge is not an oxidation state: in a salt it's usually smaller, and in an alloy it also counts how the atoms share the space.", "Our own script averages the atoms' charges, and gives any maximum of the density on a bond between two like atoms of a non-metal or metalloid to those atoms.", "Electrons between the atoms, as in an electride, count as an atom's unless the density has a maximum there."], "values": {"mean_charges_e": {"Y": 1.72, "Mg": 1.6, "Rh": -0.83}, "mean_basin_volumes_Å3": {"Y": 14.3, "Mg": 6.2, "Rh": 20.0}}, "structure": {"cell": {"a": 7.38}, "sites": [["Y", "4a", 0, 0, 0], ["Mg", "4c", 0.25, 0.25, 0.25], ["Rh", "16e", 0.6245, 0.6245, 0.6245]], "relaxed_in": "r²SCAN", "starting_structure": "a calculated one, made by putting other elements into a structure from the Materials Project or the Crystallography Open Database and relaxing it with the learned potential PET-OMat"}, "ground_state": {"method": "r²SCAN", "program": "our DFT code", "energy_above_hull_meV_per_atom": 1, "magnetic_order": "none"}, "run_times": {"this_property": ["Our DFT code, r²SCAN single point with Bader charges (6 atoms, 1,024 k-points): 9 s on 4 vCPUs (AMD EPYC)."]}}